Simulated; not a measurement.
{"formula": "CaMnGeO4", "space_group": "Pnma", "property": "relaxed structure and formation energy", "method": {"name": "r²SCAN+U (U = 1.7 eV on Mn)", "program": "dft", "known_error": "On oxides and halides with a U in our tests, it missed measured formation enthalpies by 0.03 eV per atom and volumes by 1% on average. Its competing phases and elements may have used any of our builds. Put on one zero, their energies agreed within 0.13 meV per atom in nine of ten, but about one magnetic run in fifty ended in another state."}, "notes": ["A learned potential took the relaxation's first steps, and DFT finished it. No distortion of lower symmetry was looked for, except any that an order of spins or orbitals brings, so the crystal may be unstable against one.", "The hull is built from a list of measured and predicted phases of these elements, in the same method. Most of those were relaxed by a learned potential and then loosely by DFT, which in a few left the potential's cell as it was.", "The energies of the metals with a U, and of O₂, F₂ and Cl₂, each have a shift that is fitted to measured formation enthalpies.", "A label such as O1 counts that element's sites, in the structure's order.", "The formation energy is relative to fcc Ca, Mn's fitted energy, diamond Ge and O₂'s fitted energy.", "Our list of phases has no other structure of this formula, so none was compared.", "The relaxed crystal is itself among the listed phases, one from the Materials Project.", "In our tests on oxides of divalent Mn or Ni, the gap in r²SCAN with a U was mostly too narrow, by up to 1.8 eV.", "r²SCAN+U can choose the wrong magnetic order, or give one to a crystal that really has none."], "caution": "Some of these results are doubtful; see the notes after them.", "values": {"formation_energy_eV_per_atom": -2.465, "energy_above_hull_meV_per_atom": 0, "band_gap_eV": 2.45, "gap_is_direct": false, "least_direct_gap_eV": 2.47, "density_g_per_cm3": 4.08, "volume_Å3_per_atom": 13.47, "magnetic_order": "antiferromagnetic", "kind_of_order_is_decided_in_this_method": true, "net_moment_μB_per_formula_unit": 0.0, "dimensions_of_bonding": 3, "is_polar": false, "nearest_neighbours_Å": {"Ge–O": 1.74, "Mn–O": 2.2, "Ca–O": 2.31}, "neighbours": {"Ca": "6 O (3 at 2.31 and 3 at 2.44 Å) [CaO₆ octahedron, angles 70 to 108°]", "Mn": "6 O (2 at 2.20, 2 at 2.24 and 2 at 2.25 Å) [MnO₆ octahedron, angles 76 to 104°]", "Ge": "4 O (1 at 1.74, 2 at 1.77 and 1 at 1.79 Å) [GeO₄ tetrahedron, angles 100 to 117°]", "O1": "1 Ge at 1.79 Å, 2 Mn at 2.20 Å and 1 Ca at 2.31 Å", "O2": "1 Ge at 1.74 Å, 2 Mn at 2.24 Å and 1 Ca at 2.44 Å", "O3": "1 Ge at 1.77 Å, 1 Mn at 2.25 Å and 2 Ca at 2.31 and 2.44 Å"}, "shortest_distances_of_other_pairs_Å": {"Mn–Ge": 2.89, "Ca–Ge": 3.09, "Mn–Mn": 3.27, "Ca–Mn": 3.53, "Ge–Ge": 3.89}, "lowest_mixture_of_other_formulas": [{"formula": "Ca2GeO4", "space_group": "Pnma", "share_of_atoms": 0.5, "formation_energy_eV_per_atom": -2.888, "structure_is_from": "the Materials Project"}, {"formula": "Mn2GeO4", "space_group": "Imma", "share_of_atoms": 0.5, "formation_energy_eV_per_atom": -2.009, "structure_is_from": "the Materials Project"}], "energy_above_that_mixture_meV_per_atom": -16}, "structure": {"cell": {"a": 11.311, "b": 6.534, "c": 5.103}, "sites": [["Ca", "4c", 0.2238, 0.25, 0.4885], ["Mn", "4a", 0, 0, 0], ["Ge", "4c", 0.4131, 0.25, 0.9248], ["O", "4c", 0.053, 0.25, 0.7372], ["O", "4c", 0.4148, 0.25, 0.2662], ["O", "8d", 0.1545, 0.5368, 0.2729]], "relaxed_in": "r²SCAN+U (U = 1.7 eV on Mn)", "before_relaxation": {"source": "a calculated one from the Materials Project", "space_group": "Pnma", "cell": {"a": 11.444, "b": 6.606, "c": 5.152}, "sites": [["Ca", "4c", 0.2227, 0.25, 0.4895], ["Mn", "4a", 0, 0, 0], ["Ge", "4c", 0.4115, 0.25, 0.9257], ["O", "4c", 0.0518, 0.25, 0.7353], ["O", "4c", 0.4133, 0.25, 0.2681], ["O", "8d", 0.1561, 0.5369, 0.2736]]}}, "notes_on_the_results": {"notes": ["Through its 6 O, Ca shares edges with 2 Mn and 1 Ge, and corners with 4 Ca (Ca–O–Ca 124°), 4 Mn and 4 Ge. Through its 6 O, Mn shares edges with 2 Ca, 2 Mn and 2 Ge, and corners with 4 Ca and 2 Ge. Through its 4 O, Ge shares edges with 1 Ca and 2 Mn, and corners with 4 Ca and 2 Mn.", "In rougher runs, whose k-points may differ, another magnetic order lies only 1.8 meV per Mn above the one that is given, and has a gap in r²SCAN+U that is about 0.3 eV narrower.", "Occupations of the d shells' natural orbitals, out of 1 for each spin, with U = 1.7 eV on Mn: Mn, majority 1.00 × 3, 0.99 × 2 and minority 0.09, 0.08, 0.03, 0.02 × 2.", "The band gap is indirect, from a point near k = (0.01, 0.07, 0.25) to Γ. The least direct gap lies at Γ. Here k is in the reciprocal axes of the conventional cell."]}, "run_times": {"relaxation_and_ground_state": ["The learned potential PET-OMat, first guess at the structure, which DFT may not use (28 atoms): 10 s on 4 vCPUs (AMD EPYC).", "r²SCAN+U single point, 16 runs (spin-polarised): from 10 s (28 atoms, 18 k-points, light settings) to 2.5 min (28 atoms, 108 k-points) on 4 vCPUs, summing to 10 min.", "r²SCAN+U single point, 6 runs (spin-polarised, light settings): from 11 s (28 atoms, 18 k-points) to 22 s (56 atoms, 12 k-points) on 16 vCPUs (AMD EPYC), summing to 97 s.", "r²SCAN+U single point (28 atoms, 108 k-points, spin-polarised): 4 s on one H100 GPU.", "r²SCAN+U relaxation (28 atoms, 24 k-points, spin-polarised, 5 steps): 51 s on 4 vCPUs (Intel Xeon 6975P-C).", "r²SCAN+U single point with band energies, 2 runs (28 atoms, 108 k-points, spin-polarised): 38 s (bands at 75 k-points) and 38 s (bands at 15 k-points) on 16 vCPUs (AMD EPYC).", "r²SCAN+U single point with band energies (28 atoms, 108 k-points, bands at 25 k-points, spin-polarised): 72 s on 4 vCPUs (AMD EPYC).", "Together these used 97 vCPU-minutes and 4 s of an H100."]}}